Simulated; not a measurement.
{"formula": "Pd5Au2Te", "space_group": "I4/mmm", "property": "relaxed structure and formation energy", "method": {"name": "r²SCAN", "program": "dft", "known_error": "On alloys and other crystals with few anions or none in our tests, it missed measured formation enthalpies by 0.05 eV per atom and volumes by 1.5% on average. Its competing phases and elements may have used any of our builds. Put on one zero, their energies agreed within 0.13 meV per atom in nine of ten, but about one magnetic run in fifty ended in another state."}, "notes": ["A learned potential took the relaxation's first steps, and DFT finished it. No distortion of lower symmetry was looked for, except any that an order of spins or orbitals brings, so the crystal may be unstable against one.", "The values with spin–orbit coupling rest on a further run, with no atom moved. All the others leave it out.", "The hull is built from a list of measured and predicted phases of these elements, in the same method. Most of those were relaxed by a learned potential and then loosely by DFT, which in a few left the potential's cell as it was.", "In our tests the cohesive energies of 22 transition metals missed by 0.4 eV per atom on average, and a compound carries its elements' errors in proportion.", "The states at the Fermi level are averaged over about 0.1 eV.", "A label such as Pd1 counts that element's sites, in the structure's order.", "The formation energy is relative to fcc Pd (ferromagnetic in r²SCAN, unlike the real metal; the moments lower that metal by about 10 meV per Pd atom), fcc Au and trigonal Te.", "Our list of phases has no other structure of this formula, so none was compared."], "values": {"formation_energy_eV_per_atom": -0.164, "energy_above_hull_meV_per_atom": 29, "cohesive_energy_eV_per_atom": 3.87, "band_gap_eV": 0.0, "states_at_fermi_level_per_eV_per_atom": 0.62, "unenhanced_sommerfeld_coefficient_mJ_per_K2_per_mol_of_atoms": 1.45, "density_g_per_cm3": 13.37, "volume_Å3_per_atom": 16.36, "magnetic_order": "none", "formation_energy_with_spin_orbit_eV_per_atom": -0.162, "band_gap_with_spin_orbit_eV": 0.0, "states_at_fermi_level_with_spin_orbit_per_eV_per_atom": 0.61, "dimensions_of_bonding": 3, "is_polar": false, "nearest_neighbours_Å": {"Pd–Pd": 2.8, "Pd–Te": 2.8, "Pd–Au": 2.83}, "neighbours": {"Pd1": "8 Pd at 2.80 Å and 4 Te at 2.92 Å", "Pd2": "6 Pd (2 at 2.80 and 4 at 2.92 Å), 2 Te at 2.80 Å and 4 Au (2 at 2.83 and 2 at 2.84 Å)", "Au": "8 Pd (4 at 2.83 and 4 at 2.84 Å) and 4 Au at 2.92 Å [cuboctahedron]", "Te": "12 Pd (8 at 2.80 and 4 at 2.92 Å) [TePd₁₂ cuboctahedron]"}, "lowest_mixture_of_other_formulas": [{"formula": "PdAu", "space_group": "I4_1/amd", "share_of_atoms": 0.5, "formation_energy_eV_per_atom": -0.111, "structure_is_from": "our own calculations"}, {"formula": "Pd5Te", "space_group": "C2/m", "share_of_atoms": 0.321, "formation_energy_eV_per_atom": -0.208, "structure_is_by_analogy": true}, {"formula": "Pd3Te2", "space_group": "R32", "share_of_atoms": 0.179, "formation_energy_eV_per_atom": -0.398, "structure_is_from": "OQMD"}], "energy_above_that_mixture_meV_per_atom": 29}, "structure": {"cell": {"a": 4.132, "c": 15.338}, "sites": [["Pd", "2a", 0, 0, 0], ["Pd", "8g", 0, 0.5, 0.1236], ["Au", "4e", 0, 0, 0.2495], ["Te", "2b", 0, 0, 0.5]], "relaxed_in": "r²SCAN", "before_relaxation": {"source": "a calculated one from the Alexandria database", "space_group": "I4/mmm", "cell": {"a": 4.157, "c": 15.571}, "sites": [["Pd", "2a", 0, 0, 0], ["Pd", "8g", 0, 0.5, 0.1233], ["Au", "4e", 0, 0, 0.249], ["Te", "2b", 0, 0, 0.5]]}}, "notes_on_the_results": {"notes": ["Through its 4 Te, Pd1 shares edges with 12 Pd, and corners with 20 Pd (Pd–Te–Pd 121 to 180°). Through its 2 Te, Pd2 shares edges with 3 Pd, and corners with 16 Pd (Pd–Te–Pd 63 to 180°). That count leaves out Au.", "No lower state came from starting with parallel spins."]}, "run_times": {"relaxation_and_ground_state": ["The learned potential PET-MAD, first guess at the structure, which DFT may not use (8 atoms): 11 s on 4 vCPUs (Intel Xeon).", "r²SCAN single point, 5 runs (8 atoms): from 7 s (243 k-points, light settings) to 18 s (800 k-points) on 4 vCPUs (AMD EPYC), summing to 57 s.", "r²SCAN relaxation (8 atoms, 400 k-points, 6 steps): 20 s on 4 vCPUs (AMD EPYC).", "r²SCAN single point with band energies (8 atoms, 400 k-points, bands at 172 k-points): 27 s on 4 vCPUs (AMD EPYC).", "r²SCAN single point with density of states (8 atoms, 147 k-points, 1,176-point k-mesh for the density of states): 19 s on 4 vCPUs (AMD EPYC).", "r²SCAN+SOC single point with density of states (8 atoms, 147 k-points, 1,176-point k-mesh for the density of states): 18 s on 16 vCPUs (AMD EPYC).", "Together these used 14 vCPU-minutes."]}}